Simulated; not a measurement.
{"property": "XPS core-level shifts at a defect", "host": "zinc-blende InP", "formula": "InP", "space_group": "F-43m", "defect": "Ga on a site of P", "symbol": "Ga_P(+4)", "charge": 4, "series": ["Core-level shifts of Ga in zinc-blende InP", "Core-level shifts of the host's atoms around a guest on a site of P in zinc-blende InP"], "method": "Every value is calculated by DFT, and not measured, in the plane-wave PAW program VASP 6.6.1. The cell has 216 sites, on a lattice from r²SCAN in our DFT code, with one mean-value k-point, a cutoff of 410 eV, a finer grid for the density than usual and the PAW files Ga_d_GW, In and P_GW. The In that gets a hole has In_d instead, whose d shell is in the valence, both with the hole and without, but not in the relaxation or the table of atoms. The start is the lowest state of this charge in an earlier search of many sites, shapes and spins, in r²SCAN and HSE06. Its relaxation is in the meta-GGA r²SCAN, as a closed shell. That state's bonds, charges and core levels are used to choose at most three atoms, within 5.5 Å of the defect. On that structure, r²SCAN, the screened hybrid HSE06 and the GGA PBEsol give each one's binding energy as the difference of two total energies (ΔSCF), without and with a whole core hole. Its electron leaves the cell, the valence electrons relax, and the atoms and the other core electrons are held. The hole has no spin, and there is no spin–orbit coupling. Such an energy holds a constant of the PAW file, so only its shift is given, from a reference in the same supercell. Our own code aligns each cell with the perfect one by its far atoms' core levels, and takes out the potential of a charged defect's images, as Kumagai and Oba's point charges (Phys. Rev. B 89, 195205) in the crystal's calculated static permittivity. Bader charges are from critic2, with the smooth valence density summed in the whole density's basins, so they can differ from all-electron ones. The warm-ups start from neutral atoms' density, which in a charged cell draws a harmless warning from VASP's mixer (BRMIX).", "definitions": "A positive shift is to a higher binding energy. It's that between two peaks of one sample, with one Fermi level, in the limit of few defects. A defect that moves the Fermi level also moves all the peaks together, which isn't counted. A charged defect's own potential is counted, with no screening by free carriers or by a nearby defect of the other sign. The initial-state part is from the Kohn–Sham core level in the ground state, and the screening part is the rest, which is negative where the electrons screen the hole better than at the reference. The final state is the one that an SCF with a closed shell reached, and there are no satellites, widths or intensities. Few atoms lie beside a dilute defect, so a shift doesn't show that its peak could be seen. A small v is a vacancy.", "lab_check": "This method missed its lab check, whose mark was a mean miss of 25%. On 36 shifts of a host's atom with one or two known bonds changed, r²SCAN's mean miss was 0.63 eV, or 56% of the measured shifts' mean size (59% in HSE06 and 52% in PBEsol). Of the 34 that were measured at 0.3 eV or more, it gave 33 the right sign and 1 almost no shift, but it gave the smaller shift of Si–H in silicon the wrong sign. All are lines of O, C, Si, Ge or As, so no metal's line was checked, and none was measured at a lone defect in a bulk crystal. They are of the same bond at a surface, at an interface or in a film, where its strain, screening and charge differ. Our shift was too large in 13 of the 14 where our defect was charged (mostly O–H), and too small in 15 of the 22 where it was neutral. On 6 shifts between two forms of a guest, mostly in heavily doped or implanted samples, r²SCAN's mean miss was 2.55 eV (89%), with every sign right. Most of that miss is from two shifts in SiO₂ between forms of opposite charge, which it made about 2.5 times too large.", "known_error": "In our tests in r²SCAN, a cell about twice as large moved 35 shifts at 16 charged defects by a mean 0.02 eV (1.5% of their mean size) and at most 0.08, and 12 shifts at 6 neutral ones by a mean 0.04 eV (6%) and at most 0.15, at a deep defect in silicon. A cutoff of 600 eV with harder PAW files for the light elements moved 20 shifts by a mean 0.01 eV (0.7%). Like atoms' core levels in the perfect cells differ by up to 0.04 eV, and mostly by under 0.01, so a shift of under 0.1 eV means little. Searching 61 defects again, with three times the random moves, found a lower state at 7 of their 183 stable charges (4%).", "notes": ["With one k-point, atoms that should be alike beside a deep defect in silicon can differ in their places and shifts, and the most shifted of them is the one given. This host's narrow gap probably gives it the same error.", "In our tests on a few gas molecules, the frozen core of this PAW file for P made P 2p shifts about 8% larger than all-electron ΔSCF's in PySCF."], "lines": [{"line": "Ga 2p", "atom": "Ga1", "which": "the defect's own Ga", "neighbours_in_r²SCAN": "3 P at 2.70 Å and 6 In at 3.07 to 3.41 Å", "Bader_charge_in_r²SCAN_e": 0.33, "against": "the line of Ga_P(-2) in the same crystal", "note": "With the hole the lowest empty level lies only 0.06 eV in r²SCAN above the highest filled one, at this k-point. So some charge may have fallen towards that hole, or another final state may lie close by, and this shift is less sure.", "shift_eV": {"r²SCAN": 3.76, "HSE06": 3.98}, "no_value": {"PBEsol": "With the core hole, a level was partly filled."}, "agreement_between_methods": "The two methods agree on the sign. They span 0.22 eV, or 6% of their mean size.", "parts_in_r²SCAN_eV": {"initial_state": 3.34, "screening": 0.42}, "alignment_and_images_included_in_r²SCAN_eV": 1.02, "reference_sites_in_r²SCAN": [{"neighbours": "4 In at 2.50 Å", "Bader_charge_e": -0.18}]}, {"line": "In 3d", "atom": "In7", "which": "the In whose bonds the defect changes most, or one of several such, which is on or near a site of its own, 3.0 Å from the nearest part of the defect", "neighbours_in_r²SCAN": "3 P at 2.49 to 2.55 Å and 1 Ga at 3.07 Å", "Bader_charge_in_r²SCAN_e": 0.76, "against": "the line of In in the perfect crystal", "note": "With the hole the far atoms feel only part of the charge that they do of a hole in the perfect crystal (65% in PBEsol). So some charge may have fallen towards that hole, or another final state may lie close by, and this shift is less sure.", "shift_eV": {"r²SCAN": 1.34, "HSE06": 1.44, "PBEsol": 1.23}, "agreement_between_methods": "The three methods agree on the sign. They span 0.21 eV, or 16% of their mean size.", "parts_in_r²SCAN_eV": {"initial_state": 1.48, "screening": -0.14}, "alignment_and_images_included_in_r²SCAN_eV": 0.67, "reference_sites_in_r²SCAN": [{"neighbours": "4 P at 2.56 Å", "Bader_charge_e": 0.84}]}, {"line": "P 2p", "atom": "P4", "which": "of the P at and around the defect, the one with the largest initial-state shift, which is on or near a site of its own, 2.7 Å from the nearest part of the defect", "neighbours_in_r²SCAN": "4 In at 2.55 to 2.72 Å and 1 Ga at 2.70 Å", "Bader_charge_in_r²SCAN_e": -0.9, "against": "the line of P in the perfect crystal", "shift_eV": {"r²SCAN": 1.18, "HSE06": 1.21, "PBEsol": 1.1}, "agreement_between_methods": "The three methods agree on the sign. They span 0.11 eV, or 9% of their mean size.", "parts_in_r²SCAN_eV": {"initial_state": 1.29, "screening": -0.11}, "alignment_and_images_included_in_r²SCAN_eV": 0.66, "reference_sites_in_r²SCAN": [{"neighbours": "4 In at 2.56 Å", "Bader_charge_e": -0.84}]}], "structure_in_r²SCAN": {"shape": "One Ga lies between the sites, with 3 P at 2.70 Å and 6 In at 3.07 to 3.41 Å. A 4-fold site of P is empty, 2.08 Å from the Ga.", "largest_force_eV_per_Å": 0.02, "triplet_above_the_closed_shell_at_this_structure_and_k_point_eV": 0.89, "nearest_and_most_shifted_atoms": {"columns": "atom, x, y and z (Å from the defect's middle), Bader charge (e), and initial-state shift (eV; Ga 2p, In 3d and P 2p) from its own site in the perfect crystal, or for one of the defect's own atoms from its reference. The initial-state shifts of In are rough here, with the d shell frozen, which has moved them by up to 0.6 eV, or more than their size", "rows": ["Ga1 -0.602 0.601 -0.601 +0.33 +3.34", "P2 -2.337 -0.526 -2.338 -0.90 +1.29", "P3 -2.337 2.338 0.526 -0.90 +1.29", "P4 0.527 2.337 -2.337 -0.90 +1.29", "In5 -1.103 -2.382 -1.103 +0.76 +1.51", "In6 -1.102 1.104 2.383 +0.76 +1.51", "In7 2.384 1.104 -1.103 +0.76 +1.51", "In8 2.384 -2.382 2.383 +0.78 +1.42", "In9 -3.989 0.873 -0.873 +0.84 +1.03", "In10 -0.872 0.873 -3.990 +0.84 +1.03", "In11 -0.872 3.990 -0.872 +0.84 +1.03", "P12 -2.378 -0.661 3.589 -0.80 +1.02", "P13 0.662 -3.589 -2.379 -0.80 +1.02", "P14 -2.378 -3.589 0.661 -0.80 +1.02", "P15 3.590 -0.661 -2.379 -0.80 +1.02", "P16 0.662 2.380 3.590 -0.80 +1.02"]}, "references": {"Ga_P(-2)": "One Ga lies on a 4-fold site of P, with 4 In at 2.50 Å."}, "primitive_cell_Å": ["2.9534 -2.9534 0.0000", "-2.9534 0.0000 -2.9533", "2.9534 2.9534 0.0000"], "supercell_matrix": [[-3, -6, -3], [-3, 0, 3], [-3, 0, -3]], "nearest_image_Å": 17.7}, "run_times": ["r²SCAN relaxation in VASP, with core levels and a triplet's single point, 2 runs (216 atoms): 1,036 to 1,850 s each on 16 vCPUs (Intel Xeon).", "r²SCAN relaxation of the perfect cell in VASP, with core levels (216 atoms): 573 s on 16 vCPUs (AMD EPYC).", "r²SCAN single point in VASP, and its Bader charges in critic2, 3 runs (216 atoms): 1,036 to 1,065 s each on 16 vCPUs (AMD EPYC, Intel Xeon).", "r²SCAN single points without a core hole and with each, in VASP, from a semilocal warm-up, 5 runs (216 atoms): 1,244 to 2,416 s each on 16 vCPUs (AMD EPYC, Intel Xeon).", "HSE06 single point without a core hole, in VASP, from a semilocal warm-up, 5 runs (216 atoms): 1,921 to 4,408 s each on 16 vCPUs (AMD EPYC).", "HSE06 single point with a core hole, in VASP, from a semilocal warm-up, 6 runs (216 atoms): 2,027 to 4,032 s each on 16 vCPUs (AMD EPYC).", "PBEsol single points without a core hole and with each, in VASP, from a semilocal warm-up, 5 runs (216 atoms): 464 to 1,364 s each on 16 vCPUs (AMD EPYC, Intel Xeon).", "PBEsol single point without a core hole, in VASP, from a semilocal warm-up (216 atoms): 208 s on 16 vCPUs (AMD EPYC)."]}